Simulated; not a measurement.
{"material": "amorphous HfSiO₄", "defect": "S in place of O", "method": "These results are calculated by density functional theory, in the hybrid HSE06 unless a key names another functional. The film is modelled by 6 periodic cells, with no surface, which were chosen from 8 for a low energy, a wide gap and few dangling bonds. First the learned potential PET-MAD-S 1.6 quenched them from the melt at about 70 K/ps, with springs to keep hot anions from pairing. r²SCAN then aged each by keeping whichever of over 100 local disturbances lowered it, and r²SCAN+rVV10 relaxed it to zero stress. Plain r²SCAN then relaxed its atoms once more. Each site is a random O atom of a cell. The film only relaxes about the defect, and isn't melted or annealed with it, so an impurity that was there during growth may be bonded otherwise. Our plane-wave PAW DFT code relaxed each charge at fixed volume and spin, first in r²SCAN (500 eV) from distorted starts and from the neighbouring charges' structures, and then in HSE06 (450 eV) from the best of those, at Γ. Spin–orbit coupling and zero-point motion are left out. Charged cells have Kumagai and Oba's correction, and vertical levels that of Gake et al., both in our own code, with the film's dielectric constants from perturbation theory in r²SCAN, at Γ in one to three of its cells.", "known_error": "In our tests, mostly on vacancies, H and main-group guests in oxides and nitrides, a site's thermodynamic level in HSE06 moved by 0.05 eV in VASP at the same structures (root mean square), by 0.2 in a cell four times as large, and by 0.2 with 60% more starts, which moved a mean of six sites by 0.1. Most hardly moved, and a few by 1 eV or more. Those starts moved HSE06's vertical levels by 0.4 eV, and formation energies in both HSE06 and r²SCAN by 0.2, apart from two sites in Si₃N₄. Where we compared them, HSE06's gaps of such cells lay from about 1.5 eV under measured ones (SiO₂ and AlN) to about 1 over (Nb₂O₅), so whether a level near an edge is in a real film's gap isn't settled.", "check_against_measurements": "In HSE06, eleven vertical levels in amorphous oxides were 0.9 eV from measured absorption, photoemission and detrapping energies (root mean square), which misses our bar of 0.6, though an absorption also has the attraction that these leave out. The error in a change was 1.2 eV, against 2.1 for predicting none. HSE06's thermodynamic levels in two silicate glasses failed against redox potentials in melts: under 80% of pairs were in order, and changes were worse than predicting none. A melt compensates each charge and these cells don't, and the errors follow the defect's charge, by about 1 eV for each unit.", "definitions": "A level is the Fermi level at which two relaxed charges are equal in energy, whatever barrier lies between them. A vertical level keeps the atoms of its first charge, and has no attraction between electron and hole. Each method's edges are its own highest filled and lowest empty levels of the same cell with nothing added. They can be tail states, and they and the film's own traps can lie on the miscoordinated atoms that a fast quench leaves. U is the level at which a charge gains an electron less that at which it loses one. It is given only at sites where every carrier is on or beside the defect, so its mean needn't be the difference of the mean levels. A carrier counts as spread if under about half of it lies in a sphere of 15 atoms' volume. So small a cell can't hold a shallow, hydrogen-like state. A state with no unpaired electron is spin-restricted. Each method has its own state of each charge, which is the lowest that it found, except that one with a spread carrier has to be 0.7 eV lower to count, and one with a carrier trapped elsewhere 0.5 eV. Charges that weren't tried can be lower, as the film itself can trap further carriers. A bond is any contact within 0.45 Å of the covalent radii's sum that no third atom bridges at over 80°. Formation energies have the Fermi level at the method's own valence edge, and exchange atoms with orthorhombic S₈ and O₂ molecules. They leave out what the glass itself gained, where undoing the defect shows a gain. An atom's spin or share is that in its Voronoi cell.", "charges_tried": ["+2", "+1", "0", "−1"], "site": "3 of 6", "place_angstrom": [5.86, 9.75, 2.57], "bonds_of_the_O_that_was_there_in_r2scan": "Si at 1.59, Hf at 1.93 Å", "the_host_cells_atoms_by_number_of_bonds_in_r2scan": {"Hf": {"5": 3, "6": 9, "7": 6}, "O": {"2": 35, "3": 35, "4": 2}, "Si": {"4": 18}}, "structure_before_relaxing_made_from_the_r2scan_host": {"lattice_angstrom": [[11.518, -0.113, 0.34], [-0.113, 11.461, 0.199], [0.34, 0.199, 11.289]], "positions_angstrom": {"Hf1": [7.66, 9.2, 2.18], "Hf2": [6.88, 6.23, 3.73], "Hf3": [9.66, 10.24, 7.6], "Hf4": [7.88, 3.55, 4.8], "Hf5": [10.28, 5.76, 9.98], "Hf6": [1.87, 8.16, 2.47], "Hf7": [10.61, 1.58, 5.61], "Hf8": [9.3, 8.92, 10.45], "Hf9": [7.27, 6.75, 11.38], "Hf10": [7.3, 0.22, 5.04], "Hf11": [2.53, 3.62, 5.85], "Hf12": [1.2, 1.51, 1.29], "Hf13": [2.42, 6.29, 8.42], "Hf14": [11.29, 7.45, 7.28], "Hf15": [5.84, 5.38, 6.86], "Hf16": [1.48, 0.86, 7.5], "Hf17": [9.59, 0.59, 2.69], "Hf18": [4.98, 1.98, 6.75], "O19": [6.54, 9.59, 6.0], "O20": [5.34, 0.03, 6.17], "O21": [5.98, 5.49, 8.83], "O22": [7.21, 1.67, 10.68], "O23": [10.62, 7.07, 11.47], "O24": [10.53, 7.1, 2.91], "O25": [0.44, 6.56, 8.76], "O26": [6.72, 6.99, 5.91], "O27": [11.37, 9.42, 6.47], "O28": [9.76, 3.47, 5.84], "O29": [6.53, 2.09, 5.36], "O30": [7.47, 4.14, 2.76], "O31": [2.27, 10.68, 8.38], "O32": [4.5, 3.94, 6.6], "O33": [4.78, 9.69, 8.24], "O34": [9.92, 5.5, 7.9], "O35": [4.1, 11.14, 3.84], "O36": [10.92, 6.75, 5.5], "O37": [9.6, 9.0, 1.24], "O38": [0.94, 3.48, 1.36], "O39": [8.79, 10.44, 9.35], "O40": [4.07, 6.64, 6.83], "O41": [8.59, 7.06, 9.86], "O42": [3.47, 5.2, 9.66], "O43": [3.64, 10.18, 10.57], "O44": [4.86, 0.98, 9.79], "O45": [3.94, 9.11, 5.83], "O46": [4.98, 6.28, 3.23], "O47": [0.95, 9.36, 3.75], "O48": [2.9, 8.11, 9.14], "O49": [2.88, 7.24, 4.4], "O50": [5.47, 6.03, 11.29], "O51": [6.28, 4.71, 4.91], "O52": [9.72, 2.86, 8.24], "O53": [4.51, 0.02, 1.01], "O54": [0.67, 8.42, 0.95], "O55": [7.76, 8.18, 4.07], "O56": [0.88, 2.35, 5.79], "O57": [3.36, 9.27, 2.07], "O58": [7.47, 6.99, 1.95], "O59": [11.11, 0.34, 1.5], "O60": [1.78, 7.71, 6.72], "O61": [3.01, 4.6, 4.2], "O62": [3.63, 1.87, 4.95], "O63": [3.06, 2.02, 7.4], "O64": [8.87, 5.54, 4.36], "O65": [5.37, 3.51, 10.48], "O66": [1.83, 4.95, 7.04], "O67": [8.08, 4.77, 0.2], "O68": [8.18, 10.69, 3.71], "O69": [2.5, 6.3, 2.16], "O70": [0.56, 1.94, 8.87], "O71": [9.82, 1.42, 10.4], "O72": [8.67, 0.18, 6.36], "O73": [10.49, 8.63, 8.75], "O74": [10.81, 3.91, 10.33], "O75": [2.63, 1.03, 11.13], "O76": [8.84, 8.62, 6.59], "O77": [10.95, 2.26, 3.45], "O78": [10.83, 11.32, 4.65], "O79": [7.52, 8.84, 11.43], "O80": [8.19, 11.25, 1.25], "O81": [11.07, 0.33, 7.19], "O82": [8.67, 1.66, 4.22], "O83": [1.79, 11.28, 5.4], "O84": [9.98, 4.26, 1.9], "O85": [8.54, 2.22, 1.32], "O86": [6.26, 2.34, 8.23], "O87": [11.47, 4.84, 3.86], "O88": [7.74, 4.32, 6.9], "O89": [2.12, 1.01, 2.9], "Si90": [3.19, 7.68, 5.93], "Si91": [7.57, 8.34, 5.68], "Si92": [10.4, 6.05, 4.17], "Si93": [11.27, 3.71, 2.73], "Si94": [9.3, 4.13, 7.3], "Si95": [10.69, 7.78, 1.45], "Si96": [8.47, 3.89, 1.51], "Si97": [5.95, 2.17, 9.79], "Si98": [3.33, 9.64, 9.08], "Si99": [4.42, 10.41, 2.42], "Si100": [5.05, 9.92, 6.68], "Si101": [5.02, 5.05, 10.07], "Si102": [3.41, 5.94, 3.43], "Si103": [0.46, 10.37, 4.87], "Si104": [4.0, 0.22, 10.91], "Si105": [8.57, 1.3, 11.39], "Si106": [2.99, 0.63, 4.18], "Si107": [10.66, 2.5, 9.55], "S108": [5.86, 9.75, 2.57]}}, "gap_in_hse06_ev": 6.04, "gap_in_r2scan_ev": 4.88, "levels": [{"charges": "+2/+1", "above_valence_edge_in_hse06_ev": 1.85, "below_conduction_edge_in_hse06_ev": 4.19, "above_valence_edge_in_r2scan_ev": 0.88}, {"charges": "+1/0", "above_valence_edge_in_hse06_ev": 0.81, "below_conduction_edge_in_hse06_ev": 5.23, "above_valence_edge_in_r2scan_ev": 0.1}, {"charges": "0/−1", "above_valence_edge_in_hse06_ev": 5.38, "below_conduction_edge_in_hse06_ev": 0.66, "above_valence_edge_in_r2scan_ev": 4.51, "notes_on_hse06": ["Here the spin changes on the atoms beside the S, and hardly on the S itself."]}, {"charges": "+2/0", "above_valence_edge_in_hse06_ev": 1.33, "below_conduction_edge_in_hse06_ev": 4.71, "above_valence_edge_in_r2scan_ev": 0.49}], "vertical_levels": [{"from_charge": "+1", "to_charge": "0", "above_valence_edge_in_hse06_ev": 2.3, "below_conduction_edge_in_hse06_ev": 3.74}, {"from_charge": "0", "to_charge": "+1", "above_valence_edge_in_hse06_ev": -0.18, "below_conduction_edge_in_hse06_ev": 6.22, "notes_on_hse06": ["Here it lies within the valence band."]}, {"from_charge": "−1", "to_charge": "0", "above_valence_edge_in_hse06_ev": 4.3, "below_conduction_edge_in_hse06_ev": 1.74}], "u_by_charge_in_hse06_ev": {"+1": -1.04, "0": 4.57}, "states_in_hse06": [{"charge": "+2", "unpaired_electrons": 0, "carriers": "on or beside the defect", "lowest_of_the_charges_tried_at_fermi_levels": "below 1.33 eV", "formation_energy_in_r2scan_ev": 2.98, "correction_included_in_hse06_ev": 0.88, "bonds_of_the_added_S": "O at 1.69, Si at 2.15 Å", "new_bonds_between_anions": ["O68–S108 at 1.69 Å"], "unpaired_electrons_tried_in_either_method": [0, 2], "starts": {"HSE06": 1, "r²SCAN": 18}, "largest_force_ev_per_angstrom": 0.035, "relaxed_positions_of_atoms_that_moved_over_0.15_angstrom": {"Hf1": [7.65, 9.11, 2.02], "Hf10": [7.15, 0.27, 5.04], "Hf12": [1.61, 1.72, 1.14], "Hf17": [9.97, 0.78, 2.62], "O22": [7.48, 1.85, 10.74], "O31": [2.14, 10.63, 8.27], "O35": [3.77, 11.13, 3.91], "O38": [1.04, 3.58, 1.43], "O43": [3.43, 10.3, 10.48], "O44": [5.26, 0.76, 10.67], "O47": [1.11, 9.44, 3.7], "O52": [9.59, 2.86, 8.34], "O53": [3.2, 0.0, 1.2], "O55": [7.72, 8.32, 4.03], "O57": [3.73, 9.06, 2.18], "O59": [11.46, 0.68, 1.43], "O68": [6.81, 10.69, 3.36], "O70": [0.55, 2.06, 8.72], "O71": [10.0, 1.35, 10.41], "O72": [8.68, 0.06, 6.17], "O75": [2.68, 1.48, 10.59], "O77": [10.82, 2.45, 3.5], "O78": [10.79, 11.3, 4.5], "O80": [8.54, 11.38, 1.4], "O82": [8.56, 1.51, 4.06], "O83": [1.64, 11.39, 5.42], "O84": [10.11, 4.45, 1.88], "O85": [8.83, 2.35, 1.31], "O86": [6.01, 1.93, 8.47], "O89": [2.0, 1.41, 3.04], "Si96": [8.61, 3.98, 1.51], "Si97": [6.03, 2.05, 10.06], "Si99": [3.99, 10.6, 2.43], "Si104": [3.73, 0.31, 10.83], "Si105": [8.81, 1.39, 11.45], "Si106": [2.82, 0.79, 4.25], "S108": [6.0, 11.2, 1.97]}}, {"charge": "+1", "unpaired_electrons": 1, "carriers": "on or beside the defect", "formation_energy_in_r2scan_ev": 3.85, "correction_included_in_hse06_ev": 0.29, "bonds_of_the_added_S": "Si at 2.12, Hf at 2.65 Å", "atoms_with_most_spin": [{"atom": "S108", "spin": 0.77}, {"atom": "O68", "spin": 0.12, "from_the_added_atom_angstrom": 2.7, "bonds": "Hf at 2.11, Hf at 2.14, Hf at 2.17 Å"}], "unpaired_electrons_tried_in_either_method": [1], "starts": {"HSE06": 1, "r²SCAN": 17}, "largest_force_ev_per_angstrom": 0.023, "relaxed_positions_of_atoms_that_moved_over_0.15_angstrom": {"Hf12": [1.37, 1.51, 1.18], "O20": [5.29, 0.02, 6.01], "O22": [7.44, 1.8, 10.63], "O31": [2.1, 10.64, 8.3], "O33": [4.66, 9.82, 8.17], "O35": [3.73, 11.09, 3.88], "O43": [3.46, 10.27, 10.46], "O44": [5.11, 0.86, 10.63], "O52": [9.56, 2.99, 8.41], "O53": [3.1, -0.05, 1.18], "O55": [7.6, 8.24, 4.03], "O57": [3.64, 9.0, 2.17], "O59": [11.26, 0.41, 1.56], "O70": [0.54, 2.16, 8.66], "O71": [10.04, 1.47, 10.43], "O75": [2.45, 1.34, 10.6], "O80": [8.46, 11.28, 1.17], "O83": [1.65, 11.36, 5.46], "O86": [5.97, 1.95, 8.42], "O89": [1.93, 1.33, 3.05], "Si97": [5.98, 2.07, 10.01], "Si98": [3.21, 9.66, 8.98], "Si99": [3.91, 10.54, 2.4], "Si104": [3.63, 0.3, 10.82], "Si105": [8.77, 1.36, 11.37], "Si106": [2.8, 0.76, 4.25], "S108": [5.92, 11.06, 1.98]}}, {"charge": "0", "unpaired_electrons": 0, "lowest_of_the_charges_tried_at_fermi_levels": "above 1.33 eV and below 5.38 eV", "formation_energy_in_r2scan_ev": 3.95, "bonds_of_the_added_S": "Si at 2.06, Hf at 2.57, Hf at 2.78 Å", "unpaired_electrons_tried_in_either_method": [0], "starts": {"HSE06": 1, "r²SCAN": 12}, "largest_force_ev_per_angstrom": 0.035, "relaxed_positions_of_atoms_that_moved_over_0.15_angstrom": {"Hf1": [7.81, 9.21, 2.2], "Hf10": [7.28, 0.19, 4.84], "Hf12": [1.45, 1.54, 1.19], "Hf17": [9.75, 0.59, 2.64], "O19": [6.54, 9.54, 6.13], "O20": [5.32, -0.02, 5.95], "O22": [7.44, 1.84, 10.62], "O31": [2.07, 10.62, 8.36], "O33": [4.65, 9.89, 8.21], "O35": [3.53, 10.97, 3.94], "O43": [3.44, 10.25, 10.53], "O44": [5.15, 0.81, 10.42], "O52": [9.61, 2.94, 8.33], "O53": [3.33, 0.06, 1.22], "O55": [7.57, 8.23, 4.08], "O57": [3.69, 9.06, 2.1], "O59": [11.35, 0.42, 1.52], "O68": [8.49, 10.56, 3.64], "O70": [0.58, 2.15, 8.7], "O71": [10.01, 1.44, 10.38], "O72": [8.66, 0.1, 6.2], "O75": [2.52, 1.32, 10.63], "O77": [10.82, 2.34, 3.5], "O80": [8.47, 11.3, 1.17], "O82": [8.6, 1.61, 4.08], "O83": [1.63, 11.36, 5.54], "O85": [8.68, 2.29, 1.28], "O86": [6.05, 2.03, 8.34], "O89": [1.91, 1.34, 3.09], "Si97": [6.0, 2.08, 9.93], "Si99": [4.03, 10.57, 2.49], "Si104": [3.72, 0.29, 10.85], "Si105": [8.76, 1.37, 11.36], "Si106": [2.75, 0.74, 4.28], "S108": [6.04, 11.03, 2.57]}}, {"charge": "−1", "unpaired_electrons": 1, "carriers": "on or beside the defect", "lowest_of_the_charges_tried_at_fermi_levels": "above 5.38 eV", "formation_energy_in_r2scan_ev": 8.45, "correction_included_in_hse06_ev": 0.02, "bonds_of_the_added_S": "Si at 2.05, Hf at 2.59, Hf at 2.77 Å", "atoms_with_most_spin": [{"atom": "Hf1", "spin": 0.61, "from_the_added_atom_angstrom": 2.6, "bonds": "O at 2.14, O at 2.19, O at 2.25, O at 2.27, O at 2.32, O at 2.34, S at 2.59 Å"}], "unpaired_electrons_tried_in_either_method": [1], "starts": {"HSE06": 1, "r²SCAN": 13}, "largest_force_ev_per_angstrom": 0.024, "relaxed_positions_of_atoms_that_moved_over_0.15_angstrom": {"Hf8": [9.17, 9.05, 10.36], "Hf10": [7.27, 0.23, 4.85], "Hf12": [1.42, 1.52, 1.2], "O20": [5.3, 0.02, 5.98], "O22": [7.41, 1.77, 10.64], "O23": [11.0, 6.67, 11.65], "O31": [2.14, 10.63, 8.32], "O33": [4.71, 9.88, 8.23], "O35": [3.54, 10.98, 3.94], "O37": [9.66, 8.77, 0.98], "O39": [8.61, 10.5, 9.2], "O41": [8.72, 7.07, 9.99], "O43": [3.43, 10.25, 10.53], "O44": [5.1, 0.82, 10.35], "O47": [1.08, 9.43, 3.77], "O53": [3.35, 0.09, 1.21], "O55": [7.6, 8.23, 4.06], "O57": [3.68, 9.1, 2.1], "O59": [11.33, 0.39, 1.54], "O68": [8.41, 10.66, 3.72], "O70": [0.56, 2.07, 8.7], "O71": [9.97, 1.39, 10.36], "O72": [8.68, 0.19, 6.2], "O75": [2.49, 1.31, 10.64], "O80": [8.49, 11.2, 1.13], "O83": [1.64, 11.36, 5.53], "O86": [6.09, 2.05, 8.32], "O89": [1.92, 1.34, 3.09], "Si95": [10.79, 7.66, 1.42], "Si97": [6.0, 2.08, 9.92], "Si99": [4.07, 10.6, 2.48], "Si104": [3.7, 0.3, 10.84], "Si105": [8.74, 1.29, 11.36], "Si106": [2.76, 0.74, 4.28], "S108": [6.06, 11.09, 2.58]}}]}